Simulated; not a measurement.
{"formula": "CsKPbSe2", "space_group": "C2/m", "property": "orbital make-up of the electronic states", "method": {"name": "r²SCAN+rVV10, with Löwdin's projections of the states", "program": "our DFT code", "known_error": "In our tests on 61 crystals, our DFT code and VASP agreed within 0.05 eV on a centre and 1 point on a share nine times in ten, but another choice of orbitals often changes a share by 10 to 60% of itself, and typically moves a centre by 0.1 eV, or by 0.3 for an early metal's d and 0.7 for a metal's p."}, "notes": ["Our DFT code projects the states on free atoms' orbitals, made orthogonal by Löwdin's method, and our own script averages over energy, so counts and shares are approximate.", "A shell's centre is the mean energy of the middle 80% of its filled states, over all its element's atoms, and its marks are the means around their 10% and 90% points. Its count includes its share of the bonds, so a formally empty shell has one too.", "Energies are from the valence-band top, and states are counted down to −17 eV. A shell may have gaps between its marks, so its centre is a mean and needn't be a level. Weight in a distant band can pull a mark far out, and the centre too.", "The shares of the highest filled and the lowest empty state are means over any states that are degenerate with them. Those within 0.3 eV can differ, since a flatter band nearby can outweigh that state.", "The rest of the states lies in shells that aren't named, such as most elements' outer s, or in no orbital, as between the atoms. Most metals' empty p shells aren't projected on, so their neighbours' counts and shares take in part of that weight.", "The empty d shell of Cs isn't projected on, so the other atoms' shares take in part of that weight.", "These states are calculated without spin–orbit coupling, which would split Cs 5p, Pb 6p and Se 4p.", "The remaining notes are on the crystal's structure and ground state.", "With spin–orbit coupling a gap in r²SCAN+rVV10 is usually too narrow, so it needn't be nearer the real one than the gap without."], "caution": "The crystal's structure or ground state is in some doubt; see the notes after the results.", "structure": {"cell": {"a": 14.13, "b": 4.412, "c": 12.855, "beta": 102.99}, "sites": [["Cs", "4i", 0.1577, 0, 0.1394], ["K", "4i", 0.1466, 0, 0.5308], ["Pb", "4i", 0.4394, 0, 0.2892], ["Se", "4i", 0.102, 0, 0.8507], ["Se", "4i", 0.3656, 0, 0.6504]], "relaxed_in": "r²SCAN+rVV10", "starting_structure": "a calculated one from the Alexandria database"}, "values": {"filled_shells": {"Cs 5p": {"electrons_per_atom": 6.0, "centre_eV": -8.13, "lower_mark_eV": -8.3, "upper_mark_eV": -7.9}, "K 3p": {"electrons_per_atom": 6.0, "centre_eV": -13.95, "lower_mark_eV": -14.1, "upper_mark_eV": -13.9}, "Pb 6s": {"electrons_per_atom": 1.8, "centre_eV": -7.48, "lower_mark_eV": -10.7, "upper_mark_eV": -3.5}, "Pb 6p": {"electrons_per_atom": 2.0, "centre_eV": null, "lower_mark_eV": null, "upper_mark_eV": -0.8}, "Se 4p": {"electrons_per_atom": 4.9, "centre_eV": -1.21, "lower_mark_eV": -3.1, "upper_mark_eV": -0.3}}, "shares_within_0.3_eV_of_the_valence_band_top_percent": {"Se 4p": 85, "Pb 6p": 6, "Pb 6s": 5, "the rest": 4}, "shares_within_0.3_eV_of_the_conduction_band_bottom_percent": {"Pb 6p": 54, "Se 4p": 20, "Pb 6s": 4, "the rest": 22}, "shares_of_the_highest_filled_state_percent": {"Se 4p": 84, "Pb 6s": 6, "Pb 6p": 5, "the rest": 5}, "shares_of_the_lowest_empty_state_percent": {"Pb 6p": 51, "Se 4p": 20, "Pb 6s": 4, "the rest": 25}}, "ground_state": {"method": "r²SCAN+rVV10", "program": "our DFT code", "energy_above_hull_meV_per_atom": 89, "magnetic_order": "none"}, "notes_on_the_results": {"notes": ["Part of Pb 6p lies far down, among the s bands, which pull its lower mark down to −9.9 eV, and can pull its centre too, which comes out at −2.54 eV, so neither is given as a value.", "The highest energy at which Cs 5p holds most of the states is −7.95 eV, and the next band begins 0.25 eV above that. The highest energy at which K 3p holds most of the states is −13.80 eV, and the next band begins 1.40 eV above that.", "The remaining notes are on the crystal's structure and ground state.", "The crystal's relaxation moved far from the starting structure.", "Spin–orbit coupling narrows the gap in r²SCAN+rVV10 little, if at all. In our tests on such compounds of Pb, Bi or Po, that gap was typically 20 to 30% narrower than HSE06's, which may itself be too wide."]}, "run_times": {"this_property": ["Our DFT code, r²SCAN+rVV10 single point with density of states (10 atoms, 108 k-points, 845-point k-mesh for the density of states): 68 s on 16 vCPUs (Intel Xeon)."]}}